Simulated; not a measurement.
{"formula": "Ag3Cl2F", "space_group": "Cmc2_1", "property": "relaxed structure and formation energy", "method": {"name": "r²SCAN", "program": "dft", "known_error": "On oxides and halides in our tests, it missed measured formation enthalpies by 0.07 eV per atom and volumes by 1% on average. Its competing phases and elements may have used any of our builds. Put on one zero, their energies agreed within 0.13 meV per atom in nine of ten, but about one magnetic run in fifty ended in another state."}, "notes": ["A learned potential took the relaxation's first steps, and DFT finished it. No distortion of lower symmetry was looked for, except any that an order of spins or orbitals brings, so the crystal may be unstable against one.", "The hull is built from a list of measured and predicted phases of these elements, in the same method. Most of those were relaxed by a learned potential and then loosely by DFT, which in a few left the potential's cell as it was.", "In our tests the cohesive energies of 22 transition metals missed by 0.4 eV per atom on average, and a compound carries its elements' errors in proportion.", "A label such as Ag1 counts that element's sites, in the structure's order.", "The formation energy is relative to fcc Ag, Cl₂ molecules and F₂ molecules.", "Our list of phases has no other structure of this formula, so none was compared.", "r²SCAN puts Cu's and Ag's filled d levels too high, so such a compound's gap is typically 1 to 2 eV too narrow, and can close."], "structure": {"cell": {"a": 11.573, "b": 6.787, "c": 5.996}, "sites": [["Ag", "4a", 0, 0.0504, 0], ["Ag", "8b", 0.15, 0.4779, 0.4113], ["Cl", "8b", 0.1627, 0.1719, 0.6905], ["F", "4a", 0, 0.3704, 0.1499]], "relaxed_in": "r²SCAN", "before_relaxation": {"source": "a calculated one from the Alexandria database", "space_group": "Cmc2_1", "cell": {"a": 11.871, "b": 6.881, "c": 6.046}, "sites": [["Ag", "4a", 0, 0.0486, 0], ["Ag", "8b", 0.1517, 0.4734, 0.3974], ["Cl", "8b", 0.1607, 0.1759, 0.6852], ["F", "4a", 0, 0.3707, 0.1385]]}}, "values": {"formation_energy_eV_per_atom": -0.802, "energy_above_hull_meV_per_atom": 13, "cohesive_energy_eV_per_atom": 2.82, "band_gap_eV": 1.04, "gap_is_direct": false, "least_direct_gap_eV": 1.21, "density_g_per_cm3": 5.83, "volume_Å3_per_atom": 19.63, "magnetic_order": "none", "dimensions_of_bonding": 3, "is_polar": true, "nearest_neighbours_Å": {"Ag–F": 2.35, "Ag–Cl": 2.67}, "neighbours": {"Ag1": "1 F at 2.35 Å, 4 Cl (2 at 2.67 and 2 at 2.77 Å) and 2 Ag at 3.08 Å", "Ag2": "2 F at 2.45 and 2.47 Å, 4 Cl at 2.67 to 3.04 Å and 2 Ag at 3.01 Å [AgF₂Cl₄ octahedron, uneven bonds, angles 81 to 102°]", "Cl": "6 Ag at 2.67 to 3.04 Å", "F": "5 Ag (1 at 2.35, 2 at 2.45 and 2 at 2.47 Å)"}, "lowest_mixture_of_other_formulas": [{"formula": "AgCl", "space_group": "Fm-3m", "share_of_atoms": 0.667, "formation_energy_eV_per_atom": -0.642, "structure_is_from": "the Materials Project"}, {"formula": "AgF", "space_group": "P6_3/mmc", "share_of_atoms": 0.333, "formation_energy_eV_per_atom": -1.159, "structure_is_from": "our own calculations"}], "energy_above_that_mixture_meV_per_atom": 13}, "notes_on_the_results": {"notes": ["Through its 4 Cl and 1 F, Ag1 shares edges with 6 Ag, and corners with 12 Ag (Ag–Cl/F–Ag 98 to 136°). Through its 4 Cl and 2 F, Ag2 shares faces with 2 Ag, edges with 5 Ag, and corners with 12 Ag (Ag–Cl/F–Ag 98 to 138°).", "The AgF in the mixture lies 20 meV per atom below a measured form, which is in space group Fm-3m (COD 9008598).", "The relaxed crystal is itself among the listed phases, one from Alexandria.", "No lower state came from starting with parallel or opposed spins.", "The band gap is indirect, from a point near k = (1, 0.3, 0) to Γ. The least direct gap lies at Γ. Here k is in the reciprocal axes of the conventional cell."]}, "run_times": {"relaxation_and_ground_state": ["The learned potential PET-MAD, first guess at the structure, which DFT may not use (12 atoms): 13 s on 4 vCPUs (AMD EPYC).", "r²SCAN single point, 4 runs (12 atoms): from 12 s (36 k-points, light settings) to 32 s (180 k-points) on 4 vCPUs (Intel Xeon), summing to 95 s.", "r²SCAN relaxation (12 atoms, 48 k-points, 7 steps): 31 s on 4 vCPUs (Intel Xeon).", "r²SCAN single point with band energies, 2 runs (12 atoms, 48 k-points): 20 s (bands at 10 k-points) and 52 s (bands at 60 k-points) on 4 vCPUs (Intel Xeon).", "Together these used 14 vCPU-minutes."]}}